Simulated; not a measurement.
{"property": "capture of carriers at a defect's level", "host": "monoclinic HfO₂", "formula": "HfO2", "space_group": "P2_1/c", "defect": "Sn on a site of Hf next to an interstitial O", "symbol": "Sn_Hf–O_i", "level": "(0/-1)", "method": "Every value is calculated by DFT, and not measured, in our plane-wave PAW DFT code. Each is under its method's name: the screened hybrid HSE06; DD-r²SCAN, which is r²SCAN with a share of 1/ε∞ = 0.22 of unscreened exact exchange; the middle-range hybrid HISS; or plain r²SCAN, whose gap is too narrow. The cell has 144 sites, on r²SCAN's lattice, with one mean-value k-point and smooth cutoffs centred on 510 eV (HSE06 and HISS) and 540 eV (DD-r²SCAN and r²SCAN). Each charge's start came from a search of many sites, shapes and spins in r²SCAN and HSE06, on an earlier build. HSE06 relaxed those starts. To find two states that a downhill path joins, one charge's structure is then given the other charge and relaxed. Each method relaxed both states at those spins, and followed each along the line through the minima, with closed shells kept unpolarised. Lower electronic states were searched for at both minima's structures, and not at the other points. The points take a looser SCF tolerance than the default, which moved a test's energy by under 0.2 meV. Where the carrier leaves its orbital on the defect, the difference of the two curves is extended as a straight line. Levels have Kumagai and Oba's correction (Phys. Rev. B 89, 195205), and count from that method's own band edges. The ions beyond the cell are added, as a second vibration that a point charge displaces, to the relaxation energies, Huang–Rhys factors, light, barriers and cross-sections. Cross-sections follow Alkauskas, Yan and Van de Walle (Phys. Rev. B 90, 075202), on each method's anharmonic curves. All take HSE06's electron–phonon coupling with the bands within 26 meV of the edge, uncorrected for the cell's charge, and a point charge's Sommerfeld factor at HSE06's harmonic mean mass. That analysis is by our own code. There is no spin–orbit coupling, dispersion term, vibrational entropy or narrowing of the gap by vibrations.", "lab_check": {"result": "This kind missed most of the marks that were set before it was compared with measurements. Only its levels passed. The figures are HSE06's, mostly for Si, Ge and GaN, and no gate oxide or silicon nitride was checked.", "levels": "Passed in HSE06 and DD-r²SCAN, and missed in the other two. 55 of 57 were found, and missed by 0.13 eV on average (10% of the gap), and by up to 0.67. DD-r²SCAN's missed by 0.13, HISS's by 0.18 and r²SCAN's by 0.28. Differences within a host missed by 0.14 eV, which is 90% of their mean size, though those over 0.2 eV had the right sign in 93% of pairs. The only three in oxides (Ga₂O₃ and ZnO) were all about 0.4 eV too shallow (34 to 71% of their depth). HSE06's gaps of GaN and AlN are 8% too narrow, and the other hybrids' 5 to 16% too wide. Oxides' gaps may be further off.", "relaxation_energies": "Missed. 20 were too large by 0.17 eV on average (53% of the measured mean), as an offset and not a factor, and the other hybrids' were larger still. In GaN about 0.07 eV of that comes from how the measured ones are defined. Changes within a host were good to 28%, and those over 0.1 eV had the right sign in 96% of pairs. Ten phonon energies were 37% too low, largely as they leave out the ions beyond the cell.", "light": "Missed. All 16 energies were too low, by 0.45 eV on average (17%; DD-r²SCAN's missed by 12% and HISS's by 11%) and by up to 1.3 in ZnO, though changes over 0.2 eV within a host all had the right sign. Ten widths in GaN were within 11% on average, but their order was unreliable.", "cross_sections": "Missed badly. 30 of 44 got a value. The 16 that release under three times their relaxation energy were off by a median factor of 10, and by up to 10⁵. The other 14 were off by a median factor of about 6,000, and by up to 10¹⁰ or more, nearly all too low, as were all 7 at attractive centres.", "barriers": "Missed. The cross-sections' own had a value for only 11, which missed by 0.02 eV on average, or as much as their size. Of the 16 classical barriers on the curves, 8 were under 0.1 eV, and the rest were 0.12 to 2.3 eV. So a high barrier or a small cross-section here doesn't show that the real capture is slow."}, "known_error": "A random sample, of 69 levels of 25 defects, was repeated in HSE06 in a cell about twice as large, at one k-point. In gaps over 2 eV the levels moved by 0.3% of the gap on average, the relaxation energies by 1.5% of their mean and the barriers by 5% of theirs. In narrower gaps those were 1.3%, 7% and 27%, the last mostly in a few cases. Cross-sections typically moved under twofold, but at worst by over 10⁵ (in Ge). By the later, fuller set of those repeats, about one in nine distances between the minima, and one in seven Huang–Rhys factors, moved by 10% or more. Searching 26 crossings in all coordinates changed their barriers by about 20% of their mean, and lowered 5 by over 0.1 eV. In a small cell, VASP's HSE06 repeated 172 sums of the two relaxation energies to 0.3% of their mean in the wider gaps, and to 0.5% in the narrower. In one more it ended in another electronic state, and was 55% higher. A barrier that rests on an extended curve is rough. Searching 61 defects again, with three times the random moves, found a lower state at 7 of their 183 stable charges (4%).", "definitions": "Q is the mass-weighted distance along the straight line from the higher charge's minimum (x = 0) to the lower's (x = 1). A charge's relaxation energy is its energy at the other's structure above its own minimum. Its phonon energy is from the cell's curvature along Q about that minimum, and its Huang–Rhys factor counts the phonons in its relaxation. A barrier on the curves is the least classical energy at which the two states meet, with the carrier at its band's edge. Tunnelling or a crossing off the line can make a real activation energy far lower, and a repulsive centre's field adds to it. Marcus's is (released − λ)²/4λ, for the mean relaxation energy λ, where the two are within twofold. A capture is inverted if it releases more than the final charge's relaxation energy. Light's energies are vertical ones, between the level and that band's edge. They're given where they lie in the gap and both charges keep the carrier on the defect, and don't show that it glows. A width is at half height, for a Gaussian. It takes one vibration along the line for all those in the cell, and so is narrower than they would give wherever soft and stiff ones both take part. A cross-section is for direct capture by many phonons alone, into one final structure, and is the coefficient over √(3kT/m), with the density-of-states mass. It leaves out capture through excited or hydrogen-like states, other vibrations, Auger capture and light, so a real one can be far larger. The carrier is taken to be in its band, though many oxides trap holes by themselves. A host's atom between the sites, with an empty site beside it, has sometimes just swung aside by about 1 Å, with its bonds whole. A small v is a vacancy.", "notes_with_values_in_HSE06_unless_they_name_another_method": ["In this host HSE06 traps a hole with no defect, about 0.11 eV from its band's edge. So a defect binds one only by as much as its level is deeper than that.", "Some of these results are doubtful; see the notes after them."], "band_gap_eV": {"HSE06": 5.72, "DD-r²SCAN": 6.58, "HISS": 6.58, "r²SCAN": 4.59}, "level_above_valence_band_eV": {"HSE06": 2.9, "DD-r²SCAN": 3.21, "HISS": 3.51, "r²SCAN": 1.93}, "distance_between_the_minima_u½Å": {"HSE06": 6.75, "DD-r²SCAN": 6.75, "HISS": 6.78, "r²SCAN": 6.98}, "longest_move_of_an_atom_Å": {"HSE06": 1.0, "DD-r²SCAN": 1.02, "HISS": 1.05, "r²SCAN": 1.01}, "part_of_each_relaxation_energy_from_ions_beyond_the_cell_eV": 0.28, "states": [{"charge": 0, "net_spin_μB": 0, "structure_in_HSE06": "One Sn lies on a 7-fold site of Hf, with 7 O at 2.04 to 2.35 Å. One O lies 0.76 Å from a 3-fold site of O, with 1 O at 1.45 Å and 3 Hf at 2.18 to 2.45 Å. Those two atoms are 5.38 Å apart.", "relaxation_energy_eV": {"HSE06": 2.93, "DD-r²SCAN": 3.06, "HISS": 3.48, "r²SCAN": 2.21}, "phonon_energy_meV": {"HSE06": 34, "DD-r²SCAN": 35, "HISS": 37, "r²SCAN": 32}, "Huang_Rhys_factor": {"HSE06": 80.0, "DD-r²SCAN": 83.0, "HISS": 91.0, "r²SCAN": 63.0}}, {"charge": -1, "net_spin_μB": 1, "structure_in_HSE06": "One Sn lies on a 7-fold site of Hf, with 7 O at 2.03 to 2.28 Å. One O lies between the sites, with 5 O at 2.04 to 2.63 Å and 3 Hf at 2.11 to 2.34 Å. Those two atoms are 3.62 Å apart.", "relaxation_is_a_rough_one_from_an_extended_curve_in": "HSE06, DD-r²SCAN, HISS and r²SCAN", "relaxation_energy_eV": {"HSE06": 3.91, "DD-r²SCAN": 4.09, "HISS": 4.44, "r²SCAN": 3.4}, "phonon_energy_meV": {"HSE06": 26, "DD-r²SCAN": 26, "HISS": 26, "r²SCAN": 24}, "Huang_Rhys_factor": {"HSE06": 140.0, "DD-r²SCAN": 150.0, "HISS": 160.0, "r²SCAN": 130.0}}], "electron_capture": {"reaction": "Sn_Hf–O_i(0) + e⁻ → Sn_Hf–O_i(-1)", "centre": "neutral", "energy_released_eV": {"HSE06": 2.82, "DD-r²SCAN": 3.37, "HISS": 3.07, "r²SCAN": 2.66}, "barrier_rests_on_an_extended_curve_in": "HSE06, DD-r²SCAN, HISS and r²SCAN", "barrier_on_the_curves_eV": {"DD-r²SCAN": 0.04, "r²SCAN": 0.06}, "Marcus's_barrier_eV": {"HSE06": 0.03, "DD-r²SCAN": 0.0, "HISS": 0.05, "r²SCAN": 0.0}, "absorbed_light_that_frees_the_carrier_eV": {"DD-r²SCAN": 6.42, "HISS": 6.55}, "no_cross_section": "No usable electron–phonon coupling was obtained."}, "hole_capture": {"reaction": "Sn_Hf–O_i(-1) + h⁺ → Sn_Hf–O_i(0)", "centre": "attractive", "energy_released_eV": {"HSE06": 2.9, "DD-r²SCAN": 3.21, "HISS": 3.51, "r²SCAN": 1.93}, "barrier_on_the_curves_eV": {"HSE06": 0.0, "DD-r²SCAN": 0.01, "HISS": 0.0, "r²SCAN": 0.03}, "Marcus's_barrier_eV": {"HSE06": 0.02, "DD-r²SCAN": 0.01, "HISS": 0.01, "r²SCAN": 0.07}, "emitted_light_eV": {"DD-r²SCAN": 0.16}, "no_cross_section": "No usable electron–phonon coupling was obtained."}, "agreement_between_methods": {"the_level_lies": {"in the gap's upper half": "HSE06 and HISS", "in the gap's lower half": "DD-r²SCAN and r²SCAN"}, "the_lower_barrier_on_the_curves_is": {"the hole's": "HSE06 and HISS", "neither, within 0.05 eV or both too high": "DD-r²SCAN and r²SCAN"}, "the_electron's_capture_is": {"not inverted": "HSE06, DD-r²SCAN, HISS and r²SCAN"}, "the_hole's_capture_is": {"not inverted": "HSE06 and r²SCAN", "inverted": "DD-r²SCAN and HISS"}, "range_of_λ_among_the_hybrids_as_percent_of_its_mean": 15}, "atoms_in_HSE06": {"orbital_that_takes_the_carrier": "By Löwdin's projections at x = 0.44 and one k-point, which can make like atoms differ, it has 44% on O2 (mostly p) and 43% on O1 (mostly p), and 1% on the half of the atoms that is furthest from the defect.", "bonds_and_near_distances_that_change_most_Å_from_0_to_-1": ["Hf1–O2 2.277 → 3.186", "Hf4–O2 3.087 → 2.336", "O1–O2 1.453 → 2.041", "O1–Hf3 2.446 → 2.207", "Hf2–O1 2.263 → 2.127", "Hf4–O12 2.143 → 2.268"], "columns": "atom | place at x = 0, in Å from the defect's middle | move to x = 1, in Å | moments at x = 0 and 1, in μB | Bader charges likewise", "nearest_atoms": ["Sn1 | 0.03 -1.02 -2.49 | 0.00 0.06 -0.07 | 0.00 0.00 | 2.63 2.62", "O1 | -0.03 1.02 2.49 | 0.19 -0.19 -0.21 | 0.00 0.36 | -0.73 -1.14", "O2 | 0.60 0.00 1.67 | -0.15 -0.75 -0.65 | 0.00 0.56 | -0.74 -0.98", "O3 | 1.74 -2.10 -2.21 | -0.07 0.02 0.04 | 0.00 0.00 | -1.35 -1.34", "O4 | 1.17 0.48 -3.28 | 0.09 -0.08 -0.20 | 0.00 0.00 | -1.34 -1.33", "O5 | 0.80 -0.26 -0.73 | 0.18 0.37 -0.34 | 0.00 0.01 | -1.34 -1.33", "O6 | -0.65 -2.40 -3.90 | -0.01 0.00 -0.01 | 0.00 0.00 | -1.38 -1.38", "O7 | -1.55 0.11 -1.55 | 0.02 -0.04 0.01 | 0.00 0.00 | -1.39 -1.39", "Hf1 | 2.05 1.64 2.30 | 0.02 0.02 0.03 | 0.00 0.00 | 2.77 2.76", "O8 | -1.06 -2.51 -1.30 | 0.01 0.00 0.01 | 0.00 0.00 | -1.39 -1.40", "Hf2 | -0.90 -1.05 2.80 | 0.10 0.03 -0.10 | 0.00 0.00 | 2.77 2.77", "O9 | -1.17 0.09 -4.18 | 0.02 0.00 0.00 | 0.00 0.00 | -1.39 -1.40", "Hf3 | -0.44 1.17 0.08 | 0.09 -0.07 0.07 | 0.00 0.00 | 2.77 2.77", "O10 | 0.95 3.26 2.96 | -0.03 -0.05 0.04 | 0.00 0.02 | -1.35 -1.35", "Hf4 | 2.48 -1.40 -0.34 | -0.18 0.09 0.05 | 0.00 0.01 | 2.77 2.79", "Hf5 | -2.65 -1.41 -0.32 | 0.01 0.00 0.01 | 0.00 0.00 | 2.77 2.77", "O11 | 1.27 -2.86 0.43 | 0.06 -0.13 -0.07 | 0.00 0.04 | -1.36 -1.34", "O12 | 4.03 -2.53 -1.30 | -0.06 0.04 0.03 | 0.00 0.00 | -1.41 -1.41"]}, "curves_in_HSE06": {"columns": "x | Q in u½Å | the cell's energy in eV above its own minimum, of Sn_Hf–O_i(0) | of Sn_Hf–O_i(-1). Brackets mark a point that the curve leaves out, as one charge's electrons are changing their state there or before it, and a dash one that wasn't obtained.", "points": ["-0.53 | -3.60 | 2.617 | (5.279)", "-0.41 | -2.75 | 1.426 | (4.097)", "-0.28 | -1.91 | 0.631 | (3.309)", "-0.16 | -1.07 | 0.181 | (2.864)", "0.00 | 0.00 | 0.000 | (2.680)", "0.11 | 0.75 | 0.072 | (2.686)", "0.22 | 1.50 | 0.263 | 2.196", "0.33 | 2.25 | 0.539 | 1.612", "0.44 | 3.00 | 0.871 | 1.110", "0.56 | 3.75 | 1.233 | 0.706", "0.67 | 4.50 | 1.603 | 0.396", "0.78 | 5.25 | 1.965 | 0.177", "0.89 | 6.00 | 2.313 | 0.044", "1.00 | 6.75 | 2.648 | 0.000", "1.20 | 8.08 | 3.237 | 0.143", "1.41 | 9.49 | (3.711) | 0.576", "1.65 | 11.15 | – | 1.388", "1.90 | 12.82 | – | 2.719"]}, "host_crystal": {"primitive_cell_Å": ["5.1136 0.0000 -0.0068", "0.0000 5.1816 0.0000", "-0.8647 0.0000 5.2237"], "supercell_matrix": [[-1, 2, -1], [1, 2, 1], [2, -1, -1]], "nearest_image_Å": 12.4, "means_over_directions_in_r²SCAN": {"optical_permittivity": 4.55, "static_permittivity": 17.6, "mean_longitudinal_optical_phonon_meV": 83}, "masses_of_one_band_and_valley_in_HSE06": {"electron": {"density_of_states": 1.6, "harmonic_mean": 1.3}, "hole": {"density_of_states": 3.1, "harmonic_mean": 2.7}}}, "notes_on_the_results": {"notes_with_values_in_HSE06_unless_they_name_another_method": ["At the other charge's structure Sn_Hf–O_i(0) has a lower electronic state than the one whose values are given: by 0.31 eV in HSE06 (net spin 2 μB), 0.49 eV in DD-r²SCAN (net spin 2 μB), 0.51 eV in HISS (net spin 2 μB) and 0.24 eV in r²SCAN (net spin 2 μB).", "In Sn_Hf–O_i(0) the parts have moved apart.", "Sn_Hf–O_i(-1) is never the lowest charge (a negative U), by at least 0.41 eV: 0 and -2 are equal at 2.46 eV from the valence band's edge.", "In HSE06, DD-r²SCAN and r²SCAN the carrier changes its orbital on the defect between the minima. The curves keep to one orbital, so barriers beyond that change are less sure.", "In HSE06, DD-r²SCAN, HISS and r²SCAN an atom moves by over 0.6 Å, so one straight vibration describes the change only roughly."]}, "run_times": ["HSE06 relaxation and search for lower electronic states in our DFT code, 3 runs (145 atoms): 29 to 38 s each on one H100.", "HSE06 in our DFT code: both charges' relaxations, the points of both curves, and the searches for lower electronic states (145 atoms): 351 s on one H100.", "HSE06 relaxation of the perfect supercell, and band edges in the primitive cell, in our DFT code (144 atoms): 19 s on one H200.", "HSE06 electron–phonon couplings with the band edges in our DFT code (145 atoms): 71 s on one H100.", "DD-r²SCAN in our DFT code: both charges' relaxations, the points of both curves, and the searches for lower electronic states (145 atoms): 424 s on one H100.", "DD-r²SCAN relaxation of the perfect supercell, and band edges in the primitive cell, in our DFT code (144 atoms): 17 s on one H200.", "HISS in our DFT code: both charges' relaxations, the points of both curves, and the searches for lower electronic states (145 atoms): 437 s on one H100.", "HISS relaxation of the perfect supercell, and band edges in the primitive cell, in our DFT code (144 atoms): 49 s on one H200.", "r²SCAN in our DFT code: both charges' relaxations, the points of both curves, and the searches for lower electronic states (145 atoms): 1,847 s on 32 vCPUs (AMD EPYC 9755).", "r²SCAN relaxation of the perfect supercell, and band edges in the primitive cell, in our DFT code (144 atoms): 20 s on 32 vCPUs (AMD EPYC)."]}